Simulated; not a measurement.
{"formula": "Ba7IrAu3", "space_group": "Cm", "property": "Mössbauer parameters", "of": {"nucleus": "193Ir"}, "method": {"name": "r²SCAN", "program": "dft", "known_error": "These runs use's own PAW data, which differ from the ground state's."}, "notes": ["Spin–orbit coupling is left out, which can move the gradients at and beside Ir and Au. In our tests it moved some heavy elements' by next to nothing, and Bi's in Bi₂Se₃ by over half.", "Where the asymmetry is near 1, the signs and Vzz's axis say little."], "values": {"sites": {"Ir": {"isomer_shift_mm_per_s": 2.78, "quadrupole_splitting_mm_per_s": 1.16, "Vzz_1e21_V_per_m2": 6.51, "asymmetry": 0.99}}}, "structure": {"cell": {"a": 9.983, "b": 12.161, "c": 7.985, "beta": 114.37}, "sites": [["Ba", "2a", 0, 0, 0], ["Ba", "2a", 0.1776, 0, 0.6074], ["Ba", "2a", 0.5014, 0, 0.1453], ["Ba", "4b", 0.0863, 0.3416, 0.6613], ["Ba", "4b", 0.2615, 0.2504, 0.2293], ["Ir", "2a", 0.3277, 0, 0.3622], ["Au", "2a", 0.814, 0, 0.5196], ["Au", "4b", 0.4071, 0.2285, 0.9186]], "relaxed_in": "r²SCAN", "starting_structure": "a calculated one from the Alexandria database"}, "ground_state": {"method": "r²SCAN", "program": "dft", "energy_above_hull_meV_per_atom": 59, "magnetic_order": "none"}, "notes_on_the_results": {"notes": ["The parameters are for atoms at rest. Velocities are for the γ ray of 73 keV. The splitting has the sign of eQVzz, for the ground level's tabulated quadrupole moment Q of +751 mb (Stone, IAEA, INDC(NDS)-0833, 2021).", "At Ir the asymmetry is so near 1 that the quadrupole splitting and Vzz have no sign.", "By Löwdin's projections in the DFT code, Ir's d orbitals hold 8.32 electrons, and dxy + dx²−y² − (dxz + dyz)/2 − dz² is +0.05, with z along the axis of Vzz. These counts move charge from anions to cations, so they compare only between sites with like neighbours, and to about 0.03 electron. A positive imbalance makes Vzz more positive, but uneven p orbitals, which aren't counted, often outweigh it.", "The isomer shift is against Ir metal, from the density at the nucleus by a straight line that is fitted to the measured shifts of 7 sites. So few sites make the known error itself unsure, and five of them are complex ions, which we calculated in salts of our own choice."]}, "run_times": {"this_property": ["r²SCAN single point with electric field gradients (11 atoms, 490 k-points): 66 s on 16 vCPUs (Intel Xeon).", "r²SCAN single point with electric field gradients on a coarser k-mesh as a check (11 atoms, 245 k-points): 2.8 min on 4 vCPUs (Intel Xeon).", "r²SCAN single point (11 atoms, 245 k-points): 45 s on 16 vCPUs (AMD EPYC).", "Together these used 41 vCPU-minutes."]}}